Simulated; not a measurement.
{"formula": "PtVSe5", "space_group": "Cmcm", "property": "optical response and colour of a metal", "method": {"name": "r²SCAN+rVV10", "program": "dft", "known_error": "In our tests on 21 metals, its reflectance near 633 nm missed the measured one by 4 percentage points in the median, but by 19 to 28 in copper, TiN and AuAl₂, and in an earlier test by 38 in VN."}, "notes": ["The spectrum is that of independent particles, without local fields or spin–orbit coupling. The free electrons' damping isn't calculated, but taken as 0.1 eV. The transitions between bands are smeared by 0.1 eV, and their lifetimes, which would smooth peaks and dips, are left out.", "A reflectance is a flat surface's at normal incidence, and the colour is that of its mirror reflection in daylight. They and ε are means over polarisations. The film is free-standing and has that mean ε, and the sunlight is AM1.5G. The sphere is far smaller than the wavelength, and a value for a range is a mean over photon energy. The dip is the lowest clear local minimum from 390 to 750 nm, and its place is only rough.", "Local fields would change ε most for light polarised perpendicular to its layers.", "The lowest plasmon is taken as the first energy at which ε₁ rises through zero with an ε₂ under 2, or under 5 if that zero is sharp. The strongest peak of energy loss can lie far higher. Over 8 eV ε₁ often grazes zero, so the plasmon can be many eV wide, and another zero could have counted. Its energy hasn't been tested against measurement."], "values": {"unscreened_plasma_energy_of_free_electrons_eV": 3.17, "least_unscreened_plasma_energy_over_polarisations_eV": 0.62, "polarisation_of_plasmon_and_onset": "along a", "lowest_plasmon_eV": 21.0, "interband_onset_eV": null, "reflectance_percent": {"450 nm": 47, "550 nm": 45, "633 nm": 44, "650 nm": 45}, "permittivity_at_633_nm": {"ε1": 5.9, "ε2": 14}, "dip_in_reflectance": {"wavelength_nm": 600, "reflectance_percent": 44}, "interband_ε2": {"0.5 eV": 27, "0.75 eV": 22, "1 eV": 20, "1.25 eV": 19, "1.5 eV": 18, "2 eV": 13, "3 eV": 15, "5 eV": 5.4}, "colour_CIELAB": {"L*": 73, "a*": -1, "b*": -3, "C*": 3}, "sunlight_absorbed_by_an_opaque_piece_percent": 52, "daylight_through_a_10_nm_film_percent": 29, "width_of_hyperbolic_range_eV": 0.47, "absorption_of_a_small_sphere_in_water_um2_per_um3": {"400 to 700 nm": 11, "700 to 1350 nm": 5.3}, "mean_interband_ε2_from_800_to_2500_nm": 21}, "structure": {"cell": {"a": 3.41, "b": 12.367, "c": 14.184}, "sites": [["Pt", "4a", 0, 0, 0], ["V", "4c", 0, 0.4922, 0.25], ["Se", "4c", 0, 0.8426, 0.25], ["Se", "8f", 0, 0.0999, 0.1521], ["Se", "8f", 0, 0.3885, 0.085]], "relaxed_in": "r²SCAN+rVV10", "starting_structure": "a guess, made by putting other elements into a structure that a learned potential had relaxed, and scaling its cell"}, "ground_state": {"method": "r²SCAN+rVV10", "program": "dft", "energy_above_hull_meV_per_atom": 96, "magnetic_order": "none"}, "notes_on_the_results": {"notes": ["The free electrons' plasma energy is 3.17 eV (4.2 along a, 0.6 along b and 3.5 along c). The plasmon is given for light polarised along a, where the crystal conducts best. That polarisation's ε₁ first rises through zero at 0.99 eV, but with an ε₂ of 17 that is too damped to count as a plasmon. The lowest zero that is sharp, or has little loss, is the plasmon at 21.00 eV. By axis, the lowest plasmons are: none under 8 eV (a zero at 0.99 eV is too damped) along a, none under 8 eV along b and 6.72 eV (a zero at 0.66 eV is too damped) along c.", "For light polarised along a, the ε₂ of the transitions between bands is already over 1 at 0.3 eV, the lowest energy that is looked at, so no onset is given. A clear window, in which it stays under 1 just above the plasmon, is looked for only where the plasmon lies under 5 eV.", "At 633 nm, by axis, ε is 10 + 16i along a, 11 + 5.7i along b and −3.2 + 19i along c. Depending on the polarisation, it reflects 45% along a, 32% along b and 56% along c, a contrast of 24 points.", "The absorption of a small sphere of it in water has no strong, clear peak between 0.5 and 5 eV, but rises to 91 μm² per μm³ by 5 eV. The sphere's plasmon needs ε₁ near −3.5 and a small ε₂.", "From 0.3 eV, the lowest energy that is looked at, to 0.77 eV the crystal is hyperbolic: ε₁ is negative for one polarisation and positive for another, and in both larger in size than ε₂. The loss matters least at 0.52 eV, where ε is −63 + 38i along a, 17 + 4.8i along b and −6.1 + 57i along c. Its upper end is set by the negative ε₁, and just beyond it ε is −16 + 16i along a."]}, "run_times": {"this_property": ["r²SCAN+rVV10 single point with independent-particle optics (14 atoms, 240 k-points, 217 bands, k·p interpolation between the k-points): 1.7 min on 16 vCPUs (Intel Xeon)."]}}